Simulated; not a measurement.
{"formula": "TiTa4Fe5", "space_group": "P4/mmm", "property": "magnetic moments under pressure", "method": {"name": "r²SCAN, from cells of slightly less and more volume with the shape and atoms relaxed, at 0 K", "program": "dft", "known_error": "In our tests of r²SCAN on three strongly magnetic metals, the net moment's fall with pressure was within 12% of the measured one in two of them, but three times too small in YFe₂, and in 29 crystals whose d ln m/d ln V was 1 or more, another meta-GGA found no magnetic order in half, and typically differed by a factor of two in the rest."}, "notes": ["The values leave out spin–orbit coupling.", "The remaining notes are on the crystal's structure and ground state.", "r²SCAN puts the magnetic metals Cr, Fe and Co too low in energy beside many of their compounds, so one that has been made can seem unstable, most of all where that element is among its competing phases.", "r²SCAN can give a metal moments that are too large, or that the real one lacks, and can choose the wrong order."], "values": {"log_moment_slope_with_log_volume": 3.04, "hydrostatic_bulk_modulus_GPa": 191}, "structure": {"cell": {"a": 3.046, "c": 15.234}, "sites": [["Ti", "1a", 0, 0, 0], ["Ta", "2g", 0, 0, 0.1965], ["Ta", "2g", 0, 0, 0.3988], ["Fe", "1d", 0.5, 0.5, 0.5], ["Fe", "2h", 0.5, 0.5, 0.0983], ["Fe", "2h", 0.5, 0.5, 0.2983]], "relaxed_in": "r²SCAN", "starting_structure": "a calculated one from the Alexandria database"}, "ground_state": {"method": "r²SCAN", "program": "dft", "energy_above_hull_meV_per_atom": 43, "magnetic_order": "ferrimagnetic"}, "notes_on_the_results": {"notes": ["With 2% less and more volume (steps of 0.02 in ln V), and the shape and atoms relaxed, in the same magnetic order, the pressure changes by +4.04 and −3.61 GPa, which is a bulk modulus of 191 GPa. Each 1% of volume changes a by 0.34% and c by 0.33%.", "The integral of the spin density's size, which is 1.13 μB per atom, changes by −5.81% when squeezed and by +6.34% when stretched, so d ln m/d ln V is 3.04. The net moment changes by −0.036 and +0.042 μB per formula unit."]}, "run_times": {"this_property": ["r²SCAN relaxation in a fixed cell, 5 runs (10 atoms, 676 k-points, spin-polarised): from 23 s (2 steps) to 52 s (4 steps) on 16 vCPUs (Intel Xeon), summing to 2.9 min."]}}